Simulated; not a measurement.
{"formula": "KOH", "space_group": "P2_1/c", "property": "refractive index and optical absorption", "method": {"name": "r²SCAN by independent particles, moved to HSE06's gap, without excitons, local fields, phonons or spin–orbit coupling", "program": "dft", "known_error": "In our tests on 54 crystals with direct gaps over 1.2 eV, it missed the refractive index measured below the gap by 3% on average, while Abbe numbers were about a quarter too high, and absorption near the edge was often only half the measured."}, "notes": ["The remaining notes are on the crystal's structure and ground state.", "The gap in r²SCAN is typically 20 to 30% too narrow, by our tests."], "values": {"refractive_index_at_long_wavelengths": 1.53, "electronic_permittivity": 2.35, "refractive_index_at_589_nm": 1.55, "refractive_index_at_589_nm_by_polarisation": {"at 4° from c": 1.53, "along b": 1.55, "nearly perpendicular to the bc plane": 1.56}, "birefringence_at_long_wavelengths": 0.028, "birefringence_at_589_nm": 0.027, "abbe_number": 56, "onset_of_direct_absorption_at_1_per_μm_eV": 5.94, "onset_above_band_gap_eV": 0.34, "onset_of_direct_absorption_at_10_per_μm_eV": 6.71, "direct_absorption_at_589_nm_per_μm": 0, "efficiency_of_an_ideal_solar_cell_0.5_μm_thick_by_direct_absorption_percent": 0.0}, "measured": ["Measured on KOH (orthorhombic): refractive index 1.497 (at 589 nm, greatest principal value).", "Measured on KOH (P21/m): refractive index 1.486 (at 589 nm, least principal value).", "Measured on KOH (P21/m): refractive index 1.497 (at 589 nm, greatest principal value)."], "structure": {"cell": {"a": 5.607, "b": 3.966, "c": 7.843, "beta": 110.81}, "sites": [["K", "4e", 0.2202, 0.2486, 0.4307], ["O", "4e", 0.2889, 0.7309, 0.1992], ["H", "4e", 0.4319, 0.6128, 0.733]], "relaxed_in": "r²SCAN", "starting_structure": "a measured one, of the deuterated compound, from the Crystallography Open Database"}, "ground_state": {"method": "r²SCAN", "program": "dft", "energy_above_hull_meV_per_atom": 0, "magnetic_order": "none"}, "notes_on_the_results": {"notes": ["Every transition is moved up by 1.04 eV, which makes the least direct gap 5.62 eV, as in HSE06. The band gap in HSE06 is 5.60 eV, and without phonons nothing is absorbed between the two.", "The transition across r²SCAN's least direct gap, at Γ, is forbidden or nearly so: its Kane energy 2|p|²/m is under 0.01 eV. The first transition at that point whose mean Kane energy is 1 eV or more lies 0.26 eV higher.", "Direct absorption that is under 1 per μm, but can still matter in a thick piece, begins at the least direct gap of 5.62 eV.", "Some polarisation reaches 1 per μm at 5.89 eV, and at 6.11 eV all of them do, a spread of 0.23 eV. The first polarisation lies along b and the last perpendicular to the bc plane, 90° apart.", "Up to 13 eV, the mean ε₂, smoothed, has peaks of 2.7 at 8.8 eV, 2.4 at 9.6 eV and 1.6 at 12.5 eV.", "The onsets share the error of HSE06's gap. In our tests on crystals other than halides to which it gave 4 to 6 eV, HSE06 missed 14 measured band gaps by 0.4 eV on average, nearly always too narrow, and 28 edges of absorption by as much, either way."]}, "run_times": {"this_property": ["HSE06 single point with band energies (12 atoms, 36 k-points, bands at 4 k-points): 11 s on 16 vCPUs (AMD EPYC).", "r²SCAN single point with independent-particle optics, 2 runs (12 atoms, 96 k-points): 9 s (1 k-point for the optics, 23 empty bands) and 2.9 min (36 empty bands) on 4 vCPUs (AMD EPYC).", "Together these used 15 vCPU-minutes."]}}